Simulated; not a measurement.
{"formula": "Ta4Zn5", "space_group": "I4/mmm", "property": "relaxed structure and formation energy", "method": {"name": "r²SCAN", "program": "dft", "known_error": "On alloys and other crystals with few anions or none in our tests, it missed measured formation enthalpies by 0.05 eV per atom and volumes by 1.5% on average. Its competing phases and elements may have used any of our builds. Put on one zero, their energies agreed within 0.13 meV per atom in nine of ten, but about one magnetic run in fifty ended in another state."}, "notes": ["A learned potential took the relaxation's first steps, and DFT finished it. No distortion of lower symmetry was looked for, except any that an order of spins or orbitals brings, so the crystal may be unstable against one.", "The values with spin–orbit coupling rest on a further run, with no atom moved. All the others leave it out.", "The hull is built from a list of measured and predicted phases of these elements, in the same method. Most of those were relaxed by a learned potential and then loosely by DFT, which in a few left the potential's cell as it was.", "In our tests the cohesive energies of 22 transition metals missed by 0.4 eV per atom on average, and a compound carries its elements' errors in proportion.", "The states at the Fermi level are averaged over about 0.1 eV.", "A label such as Zn1 counts that element's sites, in the structure's order.", "The formation energy is relative to bcc Ta and hcp Zn.", "Our list of phases has no other structure of this formula, so none was compared."], "structure": {"cell": {"a": 9.084, "c": 3.476}, "sites": [["Ta", "8i", 0.3293, 0, 0], ["Zn", "2a", 0, 0, 0], ["Zn", "8h", 0.3292, 0.3292, 0]], "relaxed_in": "r²SCAN", "before_relaxation": {"source": "a calculated one from the Open Quantum Materials Database", "space_group": "I4/mmm", "cell": {"a": 9.193, "c": 3.464}, "sites": [["Ta", "8i", 0.3309, 0, 0], ["Zn", "2a", 0, 0, 0], ["Zn", "8h", 0.3298, 0.3298, 0]]}}, "values": {"formation_energy_eV_per_atom": -0.064, "energy_above_hull_meV_per_atom": 91, "cohesive_energy_eV_per_atom": 4.42, "band_gap_eV": 0.0, "states_at_fermi_level_per_eV_per_atom": 0.43, "unenhanced_sommerfeld_coefficient_mJ_per_K2_per_mol_of_atoms": 1.01, "density_g_per_cm3": 12.16, "volume_Å3_per_atom": 15.94, "magnetic_order": "none", "formation_energy_with_spin_orbit_eV_per_atom": -0.063, "band_gap_with_spin_orbit_eV": 0.0, "states_at_fermi_level_with_spin_orbit_per_eV_per_atom": 0.44, "dimensions_of_bonding": 3, "is_polar": false, "nearest_neighbours_Å": {"Zn–Zn": 2.68, "Ta–Zn": 2.74}, "neighbours": {"Ta": "7 Zn (4 at 2.74 and 3 at 2.99 Å) and 7 Ta (4 at 2.80, 1 at 3.10 and 2 at 3.48 Å)", "Zn1": "8 Zn at 2.80 Å and 4 Ta at 2.99 Å [cuboctahedron]", "Zn2": "6 Zn (2 at 2.68, 2 at 2.80 and 2 at 3.10 Å) and 6 Ta (4 at 2.74 and 2 at 2.99 Å)"}, "lowest_mixture_of_other_formulas": [{"formula": "Ta6Zn7", "space_group": "R-3m", "share_of_atoms": 0.867, "formation_energy_eV_per_atom": -0.154, "structure_is_from": "the Materials Project"}, {"formula": "TaZn2", "space_group": "P6_3/mmc", "share_of_atoms": 0.133, "formation_energy_eV_per_atom": -0.16, "structure_is_from": "the Materials Project"}], "energy_above_that_mixture_meV_per_atom": 91}, "notes_on_the_results": {"notes": ["The relaxed crystal is itself among the listed phases, one built by analogy with a form of V₄Zn₅.", "No lower state came from starting with parallel spins."]}, "run_times": {"relaxation_and_ground_state": ["The learned potential PET-MAD, first guess at the structure, which DFT may not use (9 atoms): 13 s on 4 vCPUs (AMD EPYC).", "r²SCAN single point, 5 runs (9 atoms): from 8 s (81 k-points, spin-polarised) to 13 s (320 k-points, spin-polarised, light settings) on 4 vCPUs (AMD EPYC), summing to 55 s.", "r²SCAN relaxation, 2 runs (9 atoms): 8 s (375 k-points, 7 steps) and 8 s (648 k-points, 4 steps) on 16 vCPUs (AMD EPYC).", "r²SCAN single point with band energies (9 atoms, 375 k-points, bands at 150 k-points): 9 s on 16 vCPUs (AMD EPYC).", "r²SCAN single point with density of states (9 atoms, 192 k-points, 1,536-point k-mesh for the density of states): 18 s on 4 vCPUs (AMD EPYC).", "r²SCAN+SOC single point with density of states (9 atoms, 192 k-points, 1,536-point k-mesh for the density of states): 20 s on 16 vCPUs (AMD EPYC).", "Together these used 18 vCPU-minutes."]}}